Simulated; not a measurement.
{"guest": "H", "face": "Rh(211)", "about": "H in place of Rh, from the face inwards. That bears on whether it gathers at the face of a growing film of Rh, or is buried in it. The face was cut from the crystal with a = 3.81 Å. It has (111) terraces three atoms wide, between (100) steps. In r²SCAN+rVV10 a thinner clean slab has a lower magnetic state, which isn't used.", "method": "Plane-wave PAW DFT in VASP 6.6.1, with its usual datasets at 450 eV. rev-vdW-DF2 made the structures, from the proposals of the learned potential PET-MAD. RPBE, BEEF-vdW and r²SCAN+rVV10 are single points on those, with all lengths scaled to each one's own lattice. The face is an ideal one, in a small cell with no other defect, and energies are electronic unless they say otherwise. The slab is Rh56, 10.0 Å thick with its lowest 16 atoms held, in a cell of 0.71 nm² by 23.6 Å. Its k-mesh is 3×3 for structures and 4×4 shifted for energies, which are extrapolated from a Gaussian smearing of 0.2 eV, and have a dipole correction. The slab's runs have no spin, and each state was tested for a magnet from one start in rev-vdW-DF2. Against rev-vdW-DF2's, lengths are +1.2% in RPBE, +1.2% in BEEF-vdW, -0.3% in r²SCAN+rVV10. The guest is counted from ½ H2, in the gas, and the atom that it replaces from solid Rh.", "search": "One Rh atom was replaced in each of 4 of its planes. At each site, PET-MAD relaxed 32 starts up to 1.5 Å off the site, and DFT the lowest one or two that stayed within 2.4 Å of it and left the other atoms on theirs. Any structure in which whole planes of the film had slid was set aside, even if lower, since these values are for the unfaulted film. The guest may be lower between the atoms, on top of the face, or where a neighbour has filled the site, none of which is sought here, and nor is any barrier.", "known_errors": ["Our check against measurements, mostly quoted ones, had only lone atoms in pure metals, with no halogen and only two on a lattice site. It added the interstitials' zero-point energies. For the deepest H's energy against the enthalpy of solution in the bulk, in 14 cases (H), rev-vdW-DF2 was off by a mean 0.11 eV (24% of their mean size), and by 21% in the changes between them, which met our mark. The first figure is 42% in RPBE, 52% in BEEF-vdW and 23% in r²SCAN+rVV10. For the face's state against the deepest, beside the enthalpy of segregation, in 15 cases (C, S, Si and H), rev-vdW-DF2 was off by a mean 0.29 eV (23% of their mean size), and by 56% in the changes between them, which missed our mark. The first figure is 25% in RPBE, 25% in BEEF-vdW and 30% in r²SCAN+rVV10. Those on a lattice site were off by 0.70 eV (50%) and 0.75 eV (79%), against measurements that we had marked beforehand as weak.", "In random samples, the differences between a case's states and tops moved by a mean 0.01 eV (1% of their mean size) and at most 0.10 eV, in 174 cases, with two more k-points each way in rev-vdW-DF2. Lone atoms' formation energies then moved by a mean 0.01 eV (1% of their mean size) and at most 0.14 eV, in 171 cases. The Bader charges' grid wasn't tested.", "Our DFT code, a second code with its own datasets, differed on the energies between states and tops by a mean 0.02 eV (1% of their mean size) and at most 0.14 eV, in 122 cases, and in r²SCAN+rVV10 by a mean 0.02 eV (1% of their mean size) and at most 0.15 eV, in 122 cases. It didn't repeat the formation energies.", "On lattice sites, a larger slab moved those differences in rev-vdW-DF2 by a mean 0.11 eV (13% of their mean size) and at most 0.53 eV, in 18 cases, and the formation energies by a mean 0.09 eV (5% of their mean size) and at most 0.59 eV, in 20 cases.", "Between the atoms, a larger slab moved those differences in rev-vdW-DF2 by a mean 0.08 eV (4% of their mean size) and at most 0.37 eV, in 9 cases, and the formation energies by a mean 0.05 eV (4% of their mean size) and at most 0.20 eV, in 9 cases.", "With three times the starts, on the same potential, 1 of 119 states and 1 of 15 tops were new or over 0.05 eV lower."], "sites": [{"site_under_the_outermost_atoms_Å": 0.0, "the_guest_lies": "at the side of the vacancy, whose own cost these energies include", "formation_energy_eV": {"rev-vdW-DF2": -0.21, "RPBE": -0.11, "BEEF-vdW": -0.04, "r²SCAN+rVV10": -0.32, "range": "0.28 eV, 165% of their mean size", "signs": "agree"}, "energy_over_that_at_4.5_Å_eV": {"rev-vdW-DF2": -2.05, "RPBE": -1.85, "BEEF-vdW": -1.92, "r²SCAN+rVV10": -2.1, "range": "0.25 eV, 13% of their mean size", "signs": "agree"}, "in_rev-vdW-DF2": {"move_off_the_site_Å": 1.73, "height_over_the_clean_face's_outermost_atoms_Å": 0.33, "nearest_neighbours_Å": {"Rh": [1.76, 1.76]}, "bader_charge_e": -0.14, "largest_move_of_a_film_atom_Å": 0.09, "it_and_its_neighbours_Å": "H 0.00 0.00 0.33; Rh 0.51 1.33 -0.71; Rh -1.20 -0.77 -0.71"}}, {"site_under_the_outermost_atoms_Å": 0.7, "the_guest_lies": "at the side of the vacancy, whose own cost these energies include", "formation_energy_eV": {"rev-vdW-DF2": 0.73, "RPBE": 0.75, "BEEF-vdW": 0.79, "r²SCAN+rVV10": 0.69, "range": "0.10 eV, 14% of their mean size", "signs": "agree"}, "energy_over_that_at_4.5_Å_eV": {"rev-vdW-DF2": -1.11, "RPBE": -0.99, "BEEF-vdW": -1.09, "r²SCAN+rVV10": -1.1, "range": "0.12 eV, 11% of their mean size", "signs": "agree"}, "in_rev-vdW-DF2": {"move_off_the_site_Å": 1.95, "height_over_the_clean_face's_outermost_atoms_Å": -0.1, "nearest_neighbours_Å": {"Rh": [1.74, 1.76]}, "bader_charge_e": -0.12, "largest_move_of_a_film_atom_Å": 0.11, "it_and_its_neighbours_Å": "H 0.00 0.00 -0.10; Rh -0.98 0.58 -1.42; Rh 1.64 0.22 -0.70"}}, {"site_under_the_outermost_atoms_Å": 2.2, "the_guest_lies": "at the side of the vacancy, whose own cost these energies include", "formation_energy_eV": {"rev-vdW-DF2": 1.0, "RPBE": 0.93, "BEEF-vdW": 1.1, "r²SCAN+rVV10": 0.84, "range": "0.26 eV, 27% of their mean size", "signs": "agree"}, "energy_over_that_at_4.5_Å_eV": {"rev-vdW-DF2": -0.84, "RPBE": -0.81, "BEEF-vdW": -0.78, "r²SCAN+rVV10": -0.94, "range": "0.16 eV, 19% of their mean size", "signs": "agree"}, "in_rev-vdW-DF2": {"move_off_the_site_Å": 2.35, "height_over_the_clean_face's_outermost_atoms_Å": -0.28, "nearest_neighbours_Å": {"Rh": [1.93, 1.93, 1.96, 1.96]}, "bader_charge_e": -0.12, "largest_move_of_a_film_atom_Å": 0.12, "it_and_its_neighbours_Å": "H 0.00 0.00 -0.28; Rh -0.24 1.91 -0.12; Rh -1.92 -0.14 -0.12; Rh -0.19 -1.58 -1.42; Rh 1.51 0.50 -1.42"}}, {"site_under_the_outermost_atoms_Å": 4.5, "the_guest_lies": "at the side of the vacancy, whose own cost these energies include", "formation_energy_eV": {"rev-vdW-DF2": 1.84, "RPBE": 1.74, "BEEF-vdW": 1.88, "r²SCAN+rVV10": 1.78, "range": "0.14 eV, 8% of their mean size", "signs": "agree"}, "in_rev-vdW-DF2": {"move_off_the_site_Å": 1.21, "height_over_the_clean_face's_outermost_atoms_Å": -5.13, "nearest_neighbours_Å": {"Rh": [1.81, 1.82, 1.87]}, "bader_charge_e": -0.06, "largest_move_of_a_film_atom_Å": 0.08, "it_and_its_neighbours_Å": "H 0.00 0.00 -5.13; Rh 0.56 -0.02 -6.86; Rh -1.16 1.39 -5.30; Rh 1.41 1.07 -4.54"}}], "run_times": ["rev-vdW-DF2 single points on a crystal at several volumes in VASP (1 atoms): 361 s on 16 vCPUs (AMD EPYC).", "RPBE single points on a crystal at several volumes in VASP (1 atoms): 28 s on 16 vCPUs (Intel Xeon).", "BEEF-vdW single points on a crystal at several volumes in VASP (1 atoms): 242 s on 16 vCPUs (Intel Xeon).", "r²SCAN+rVV10 single points on a crystal at several volumes in VASP (1 atoms): 82 s on 16 vCPUs (AMD EPYC).", "a search with the learned potential PET-MAD, 5 runs (56 atoms): 39 to 96 s each on 16 vCPUs (AMD EPYC, Intel Xeon).", "rev-vdW-DF2 relaxation of a slab in VASP, with the learned potential PET-MAD choosing the steps, 11 runs (56 atoms): 1,282 to 1,874 s each on 16 vCPUs (AMD EPYC).", "rev-vdW-DF2 single point on a slab in VASP, with Bader's charges by critic2, 7 runs (56 atoms): 820 to 1,455 s each on 16 vCPUs (AMD EPYC).", "RPBE, BEEF-vdW and r²SCAN+rVV10 single points on a slab in VASP, 5 runs (56 atoms): 3,254 to 5,935 s each on 16 vCPUs (AMD EPYC, Intel Xeon).", "rev-vdW-DF2 test for spin in VASP, 5 runs (56 atoms): 4,342 to 15,222 s each on 16 vCPUs (AMD EPYC, Intel Xeon).", "rev-vdW-DF2 relaxation of a molecule, and its single points in four functionals, in VASP (2 atoms): 132 s on 16 vCPUs (AMD EPYC)."]}